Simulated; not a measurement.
{"conductor": "CoSi2 (fluorite)", "boundary": "Σ11 (113)[1-10] symmetric tilt boundary", "disorientation_deg": 50.5, "guest": "Cl in place of Si", "series": ["The resistance that guests add to the Σ11 (113)[1-10] symmetric tilt boundary of CoSi2 (fluorite)", "The resistance that Cl adds to conductors' grain boundaries"], "method": "Landauer transmission at zero bias between two semi-infinite perfect crystals, from plane-wave PAW DFT in our DFT code, in r²SCAN, PBEsol and LAK (the meta-GGA of Lebeda, Aschebrock and Kümmel), all on one structure. The junction's potential comes from a slab of 181 atoms, with about 15 Å or more of each crystal, k-points that span 38 Å or more, a Gaussian smearing of 0.1 eV and no search for lower electronic states. Each crystal's potential comes from a bulk run of its own. The plane waves fade out smoothly around 510 eV in r²SCAN, 390 eV in PBEsol and 570 eV in LAK. The conductance per area, G, is averaged over the electrons' energies at 300 K, with the atoms at rest, and is summed over 401 inequivalent k-points in r²SCAN, which the program refined. With G₁ and G₂ the perfect crystals' ballistic conductances, the specific resistance is 1/G − (1/G₁ + 1/G₂)/2, a formula that takes the arriving electrons' directions to be randomised. 1 fΩ m² is 10⁻¹⁵ Ω m². Those sizes and methods are of the cell with 2.13 guests per nm². The clean boundary has the same cutoffs, in its own repeat.", "structure_found_by": "The clean boundary is flat, ordered and at 0 K. 2,272 trials on interatomic potentials, ranked by the learned potential PET-MAD, proposed its forms, at the crystal's own composition. r²SCAN relaxed the best in a periodic bicrystal, whose boundaries are about 12 Å apart, and this is the lowest that ended soundly, or the simplest that ties with it. It was then set between two perfect crystals at r²SCAN's lattice, which were held at the offset of that bicrystal's grains, and r²SCAN relaxed the 18 Å between them again, in a slab with about 7 Å or more of each. At 1.07 guests per nm², a learned potential proposed the guest's sites, r²SCAN relaxed 16 of them, and the lowest sound one was taken. Each denser cell starts from that site in a smaller repeat, with no new search, so it needn't be the lowest form at its coverage, and whether it would form wasn't calculated. Every cell was relaxed as a bicrystal with guests at one of its two boundaries, whose grains could part and slide, and then between perfect crystals as the clean one was. The guests are an ordered array, and not a random one. The dilute guest had no moment over 0.1 μB, so no cell has spin.", "tests": "On 15 ordered grain boundaries in 11 conductors, 25 Å of each crystal in the slab changed the resistance by at most 0.5%. Relaxing a region about 10 Å thicker around each of those boundaries changed its resistance by at most 2%. As a second code, SIESTA with TBtrans repeated 200 of our smaller ordered boundaries in PBEsol, on the same structures and by the same formula. Of those, 95 had a guest, and 183 were drawn at random. It gave no result on 2 more. Our DFT code's whole resistance differed from SIESTA's by a median 1.3%, and by at most 20%. In seven null tests, in which the guest was the host's own atom in a shaken supercell, the resistance came within 1.5% of the clean boundary's, and our margin for a real change is twice that. Without the refined run, what the guests add in the main method moved by a median 0.2% of the clean boundary's resistance, and by at most 3%, in 51 cells of 19 cases. A null test at copper's coherent twin was then 3.6% off, so without that run the margin is 7% at a boundary that reflects under a tenth.", "lab_check": "We found no usable measurement of what a known amount of an impurity adds to a boundary's resistance. On elemental metals' clean boundaries this method missed its lab check, as in earlier studies, since real polycrystals resisted up to several times as much.", "the_dilute_site": {"about": "In r²SCAN, PBEsol and RPBE, on r²SCAN's structures, scaled to each method's lattice, at a fixed length and at 0 K. A negative energy favours the boundary over the guest's lowest such site in the bulk. That form was also relaxed in a larger cell, of 324 sites, and these energies count from there. In 20 tests, twice the area moved such an energy by about 0.04 eV on average (3 to 6% of the mean size), and by 0.2 eV at most. The lab check above isn't of these energies.", "sort": "in place of Si", "distance_from_the_boundary's_plane_A": 0.51}, "by_coverage": [{"guests_per_nm2": 1.07, "guests'_spacing_along_their_rows_and_between_those_A": [8.4, 11.1], "doubts": ["Some of these results are doubtful; see the notes after them."], "results": {"r²SCAN": {"specific_resistance_fOhm_m2": 2.11, "conductance_per_fOhm_m2": 0.2976, "perfect_crystal's_ballistic_conductance_per_fOhm_m2": 0.802, "percent_of_channels_reflected": 62.9, "program's_estimate_of_the_k_sum's_error_in_the_conductance_percent": 0.5}, "PBEsol": {"specific_resistance_fOhm_m2": 2.0, "conductance_per_fOhm_m2": 0.3092, "perfect_crystal's_ballistic_conductance_per_fOhm_m2": 0.811, "percent_of_channels_reflected": 61.9, "program's_estimate_of_the_k_sum's_error_in_the_conductance_percent": 0.5}, "LAK": {"specific_resistance_fOhm_m2": 2.22, "conductance_per_fOhm_m2": 0.2871, "perfect_crystal's_ballistic_conductance_per_fOhm_m2": 0.794, "percent_of_channels_reflected": 63.8, "program's_estimate_of_the_k_sum's_error_in_the_conductance_percent": 0.6}}, "clean_boundary's_specific_resistance_fOhm_m2": {"r²SCAN": 1.99, "PBEsol": 1.87, "LAK": 2.06}, "added_resistance_fOhm_m2": {"r²SCAN": 0.13, "PBEsol": 0.13, "LAK": 0.16}, "added_as_percent_of_the_clean": {"r²SCAN": 6, "PBEsol": 7, "LAK": 8}, "agreement": "All 3 methods with a value have it raise the resistance, by 6% to 8%.", "in_r²SCAN": {"guest's_neighbours_within_1.25_times_its_shortest_bonds_A": {"Si": [2.22], "Co": [2.22, 2.47]}, "widening_over_the_clean_boundary_A": 0.06, "grains'_slide_from_the_start_A": 0.02, "largest_change_in_a_distance_under_3.5_A_from_the_start_A": 0.05, "guest's_Bader_charge_e": "left out, as the program doubted its basins"}, "notes_on_the_results": {"doubts": ["In r²SCAN and PBEsol and LAK this cell or the clean one lacks the second, refined self-consistent run, so their difference is less sure."]}}, {"guests_per_nm2": 2.13, "guests'_spacing_along_their_rows_and_between_those_A": [6.5, 7.2], "doubts": ["Some of these results are doubtful; see the notes after them."], "results": {"r²SCAN": {"specific_resistance_fOhm_m2": 2.15, "conductance_per_fOhm_m2": 0.2942, "perfect_crystal's_ballistic_conductance_per_fOhm_m2": 0.802, "percent_of_channels_reflected": 63.3, "program's_estimate_of_the_k_sum's_error_in_the_conductance_percent": 0.7}, "PBEsol": {"specific_resistance_fOhm_m2": 2.03, "conductance_per_fOhm_m2": 0.3059, "perfect_crystal's_ballistic_conductance_per_fOhm_m2": 0.81, "percent_of_channels_reflected": 62.2, "program's_estimate_of_the_k_sum's_error_in_the_conductance_percent": 0.7}, "LAK": {"specific_resistance_fOhm_m2": 2.26, "conductance_per_fOhm_m2": 0.2844, "perfect_crystal's_ballistic_conductance_per_fOhm_m2": 0.797, "percent_of_channels_reflected": 64.3, "program's_estimate_of_the_k_sum's_error_in_the_conductance_percent": 0.7}}, "clean_boundary's_specific_resistance_fOhm_m2": {"r²SCAN": 1.99, "PBEsol": 1.87, "LAK": 2.06}, "added_resistance_fOhm_m2": {"r²SCAN": 0.17, "PBEsol": 0.16, "LAK": 0.2}, "added_as_percent_of_the_clean": {"r²SCAN": 8, "PBEsol": 9, "LAK": 10}, "agreement": "All 3 methods with a value have it raise the resistance, by 8% to 10%.", "in_r²SCAN": {"guest's_neighbours_within_1.25_times_its_shortest_bonds_A": {"Co": [2.22, 2.37], "Si": [2.26]}, "widening_over_the_clean_boundary_A": 0.11, "grains'_slide_from_the_start_A": 0.08, "largest_change_in_a_distance_under_3.5_A_from_the_start_A": 0.19, "guest's_Bader_charge_e": "left out, as the program doubted its basins"}, "notes_on_the_results": {"doubts": ["In r²SCAN and PBEsol and LAK this cell or the clean one lacks the second, refined self-consistent run, so their difference is less sure."]}}], "the_boundary": {"about": "In r²SCAN, for the clean boundary in the periodic bicrystal. A bond joins unlike atoms within 2.88 Å. An atom is disturbed if its neighbours lie, as a root mean square, over a tenth of the shortest bond from their places in either grain.", "lattice_constants_A": [5.316, 5.316, 5.316], "energy_J_m2": 1.024, "excess_volume_A3_per_A2": 0.06, "repeat's_area_A2": 46.9, "the_boundary's_plane_is": "no mirror or glide plane", "disturbed_atoms_per_nm2": 44.8, "net_bonds_missing_per_nm2": -2.1, "shortest_distances_A": {"bicrystal": {"Co–Co": 2.54, "Co–Si": 2.19, "Si–Si": 2.24}, "bulk": {"Co–Co": 3.76, "Co–Si": 2.3, "Si–Si": 2.66}}}, "structure_at_2.13_guests_per_nm2": {"guest's_place_among_the_atoms_between_counted_from_0": 36, "repeat_in_the_plane_A": [[7.5173, 0.0, 0.0], [1.8793, 6.233, 0.0]], "lower_crystal": {"fills_the_heights_below_A": 2.798, "vectors_A": [[-3.7587, 0.0, 0.0], [1.8793, -6.233, 0.0], [1.8793, -2.8332, 1.6027]], "atoms_A": [["Co", 1.879, 0.643, 0.394], ["Si", 1.879, 1.776, 2.398], ["Si", 1.879, 4.043, 6.404]]}, "atoms_between_A": [["Si", 3.758, 3.476, 3.204], ["Si", 7.516, 3.476, 3.201], ["Co", 7.514, 1.205, 3.596], ["Co", 3.761, 1.205, 3.594], ["Si", 5.636, 5.172, 4.006], ["Si", 1.877, 5.174, 4.005], ["Si", 5.638, 0.643, 4.796], ["Si", 1.878, 0.631, 4.774], ["Co", 3.754, 4.608, 5.224], ["Co", 7.515, 4.611, 5.216], ["Si", 7.512, 2.343, 5.585], ["Si", 3.767, 2.339, 5.591], ["Si", 1.873, 4.047, 6.417], ["Si", 5.636, 4.056, 6.429], ["Co", 1.874, 1.746, 6.763], ["Co", 5.648, 1.771, 6.807], ["Si", 7.525, 5.736, 7.215], ["Si", 3.745, 5.721, 7.236], ["Si", 3.754, 1.187, 7.941], ["Si", 7.521, 1.192, 7.993], ["Co", 5.648, 5.202, 8.472], ["Co", 1.856, 5.173, 8.487], ["Si", 1.857, 2.865, 8.696], ["Si", 5.647, 2.916, 8.777], ["Si", 3.815, 4.575, 9.633], ["Si", 7.436, 4.614, 9.68], ["Co", 3.753, 2.235, 9.924], ["Co", 7.526, 2.342, 10.037], ["Si", 7.493, 0.079, 10.484], ["Si", 5.651, 6.169, 10.595], ["Co", 1.839, 4.01, 10.73], ["Si", 1.919, 1.629, 10.977], ["Si", 5.628, 1.642, 10.991], ["Co", 3.635, 5.74, 11.839], ["Co", 7.616, 5.551, 12.08], ["Si", 7.659, 3.222, 12.171], ["Cl", 4.035, 3.72, 12.655], ["Si", 5.734, 1.41, 13.24], ["Si", 1.925, 1.366, 13.274], ["Si", 5.769, 6.049, 13.588], ["Si", 1.932, 6.055, 13.621], ["Co", 7.582, 2.157, 14.195], ["Co", 3.825, 2.013, 14.292], ["Si", 7.591, 4.414, 14.461], ["Si", 3.839, 4.266, 14.835], ["Si", 1.92, 2.693, 15.454], ["Si", 5.744, 2.693, 15.465], ["Co", 5.722, 5.0, 15.652], ["Co", 1.952, 4.995, 15.656], ["Si", 7.592, 1.01, 16.217], ["Si", 3.839, 0.987, 16.267], ["Si", 7.595, 5.543, 16.962], ["Si", 3.832, 5.575, 17.007], ["Co", 5.721, 1.574, 17.426], ["Co", 1.951, 1.585, 17.425], ["Si", 1.947, 3.874, 17.759], ["Si", 5.724, 3.871, 17.761], ["Si", 7.592, 2.158, 18.617], ["Si", 3.836, 2.158, 18.615], ["Co", 3.836, 4.426, 18.971], ["Co", 7.593, 4.429, 18.975], ["Si", 5.714, 0.455, 19.421], ["Si", 1.951, 0.459, 19.426], ["Si", 5.713, 4.995, 20.191], ["Si", 1.956, 4.994, 20.192], ["Co", 7.591, 1.027, 20.614], ["Co", 3.833, 1.027, 20.611], ["Si", 3.833, 3.301, 21.0], ["Si", 7.593, 3.302, 20.998]], "upper_crystal": {"fills_the_heights_above_A": 21.406, "vectors_A": [[3.7587, 0.0, 0.0], [-1.8793, 6.233, 0.0], [-1.8793, 2.8332, 1.6027]], "atoms_A": [["Co", 7.591, 5.57, 12.591], ["Si", 7.591, 4.437, 14.594], ["Si", 7.591, 2.171, 18.601]]}}, "run_times": ["r²SCAN relaxation between two leads, in our DFT code, 3 runs (121 to 242 atoms): 16 to 22 s each on one H200.", "r²SCAN relaxation of a bicrystal and its third vector, in our DFT code, 4 runs (90 to 180 atoms): 10 to 14 s each on one H200.", "r²SCAN transmission in our DFT code (362 atoms): 385 s on one H100.", "PBEsol transmission in our DFT code (362 atoms): 287 s on one H100.", "LAK transmission in our DFT code (362 atoms): 404 s on one H100.", "r²SCAN transmission in our DFT code, 2 runs (181 atoms): 1,269 to 1,387 s each on 32 vCPUs (AMD EPYC).", "PBEsol transmission in our DFT code, 2 runs (181 atoms): 3,231 to 5,811 s each on 32 vCPUs (Intel Xeon).", "LAK transmission in our DFT code, 2 runs (181 atoms): 3,809 to 5,290 s each on 32 vCPUs (AMD EPYC, Intel Xeon)."]}